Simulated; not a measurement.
{"formula": "Cu2MnSnTe2S2", "space_group": "C2", "property": "electric field gradients and quadrupole couplings", "method": {"name": "r²SCAN", "program": "dft", "known_error": "In our tests on 74 crystals, none a known magnet or with a U, 83 quadrupole couplings lay typically 10% from the measured ones, but small ones can be far off, and in four salts with nearly degenerate d orbitals Fe's Mössbauer splittings were mostly 1.6 to 3 times too large."}, "notes": ["The gradients are for atoms at rest. Vzz is the tensor's principal value of largest size. A coupling is the size of eQVzz/h, for the isotope's tabulated quadrupole moment Q (Stone, IAEA, INDC(NDS)-0833, 2021).", "Spin–orbit coupling is left out, which can move the gradients at and beside Sn and Te. In our tests it moved some heavy elements' by next to nothing, and Bi's in Bi₂Se₃ by over half.", "The gradients are those of the magnetic state, whose order, uneven filling of the orbitals or slight distortion can give a site a gradient or an asymmetry that the structure's symmetry forbids. Where it makes a site's atoms differ, the largest is given. An NQR line leaves out the hyperfine field of that order, which would split it.", "The remaining notes are on the crystal's structure and ground state.", "r²SCAN can choose the wrong magnetic order, or give one to a crystal that really has none."], "caution": "The crystal's structure or ground state is in some doubt; see the notes after the results.", "values": {"sites": {"Cu": {"Vzz_1e21_V_per_m2": -2.21, "asymmetry": 0.52, "Vzz_axis": "at 30° to its shortest bond (to S)", "isotope": "63Cu", "quadrupole_coupling_size_MHz": 11.7, "highest_NQR_line_MHz": 6.13}, "Mn": {"Vzz_1e21_V_per_m2": -2.98, "asymmetry": 0.69, "isotope": "55Mn", "quadrupole_coupling_size_MHz": 23.7, "highest_NQR_line_MHz": 6.61}, "Sn": {"Vzz_1e21_V_per_m2": -4.58, "asymmetry": 0.52}, "Te": {"Vzz_1e21_V_per_m2": 45.1, "asymmetry": 0.03}, "S": {"Vzz_1e21_V_per_m2": 10.4, "asymmetry": 0.07, "isotope": "33S", "quadrupole_coupling_size_MHz": 17.5, "highest_NQR_line_MHz": 8.75}}}, "structure": {"cell": {"a": 12.873, "b": 5.808, "c": 5.839, "beta": 116.17}, "sites": [["Cu", "4c", 0.2499, 0, 0.3007], ["Mn", "2a", 0, 0.4508, 0], ["Sn", "2b", 0, 0.0262, 0.5], ["Te", "4c", 0.1405, 0.7433, 0.8964], ["S", "4c", 0.1335, 0.2531, 0.3818]], "relaxed_in": "r²SCAN", "starting_structure": "a calculated one from the Open Quantum Materials Database"}, "ground_state": {"method": "r²SCAN", "program": "dft", "energy_above_hull_meV_per_atom": 72, "magnetic_order": "antiferromagnetic"}, "notes_on_the_results": {"notes": ["By Löwdin's projections, Cu's d orbitals hold 9.81 electrons, and dxy + dx²−y² − (dxz + dyz)/2 − dz² is +0.01, with z along the axis of Vzz. These counts move charge from anions to cations, so they compare only between sites with like neighbours, and to about 0.03 electron. A positive imbalance makes Vzz more positive, but uneven p orbitals, which aren't counted, often outweigh it.", "The remaining notes are on the crystal's structure and ground state.", "Without a U, the gap in r²SCAN of a compound with moments on an open d shell can be several times too narrow."]}, "run_times": {"this_property": ["r²SCAN single point with electric field gradients (16 atoms, 240 k-points, spin-polarised): 62 s on 16 vCPUs (AMD EPYC).", "r²SCAN single point (16 atoms, 240 k-points, spin-polarised): 2.0 min on 16 vCPUs (AMD EPYC).", "Together these used 49 vCPU-minutes."]}}